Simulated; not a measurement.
{"formula": "Na2AcPaSe4", "space_group": "P2/m", "property": "relaxed structure and formation energy", "method": {"name": "r²SCAN+rVV10", "program": "dft", "known_error": "On compounds of Pa to Cm in our tests, with or without rVV10, it missed over 50 measured formation enthalpies by 0.07 to 0.08 eV per atom and 147 volumes by 2.2% on average."}, "notes": ["A learned potential took the relaxation's first steps, and DFT finished it. No distortion of lower symmetry was looked for, except any that an order of spins or orbitals brings, so the crystal may be unstable against one.", "The values with spin–orbit coupling rest on a further run, with no atom moved and the spins started along c. All the others leave it out. With Pa to Cm we haven't tested the coupling's effect on the formation energy against measurement, and it can differ much between functionals and between programs.", "The hull is built from a list of measured and predicted phases of these elements, in the same method. Most of those were relaxed by a learned potential and then loosely by DFT, which in a few left the potential's cell as it was.", "In our tests the cohesive energies of Th to Cm missed by up to 1 eV per atom.", "A label such as Na1 counts that element's sites, in the structure's order.", "The formation energy is relative to bcc Na, fcc Ac, tetragonal Pa and trigonal Se.", "Our list of phases has no other structure of this formula, so none was compared.", "Few compounds of Pa have been made, so a missing competing phase is likelier than usual.", "A partly filled 5f shell has several states in r²SCAN, and a calculation can end in one that is up to 0.1 eV per atom above the lowest, with another gap and another ranking of the magnetic orders.", "The moments on protactinium are the spins alone, without the orbital moment, which opposes the spin and is usually as large or larger. The real moments on protactinium, and their order, may be quite different, or they may vanish.", "Actinium and protactinium have no stable isotopes, so this crystal is radioactive.", "r²SCAN+rVV10 can give a metal moments that are too large, or that the real one lacks, and can choose the wrong order."], "caution": "Some of these results are doubtful; see the notes after them.", "structure": {"cell": {"a": 7.372, "b": 4.295, "c": 7.519, "beta": 109.79}, "sites": [["Na", "1a", 0, 0, 0], ["Na", "1f", 0, 0.5, 0.5], ["Ac", "1e", 0.5, 0.5, 0], ["Pa", "1g", 0.5, 0, 0.5], ["Se", "2m", 0.2499, 0, 0.7346], ["Se", "2n", 0.2579, 0.5, 0.2652]], "relaxed_in": "r²SCAN+rVV10", "before_relaxation": {"source": "a calculated one from the Alexandria database", "space_group": "P2/m", "cell": {"a": 7.517, "b": 4.281, "c": 7.535, "beta": 109.25}, "sites": [["Na", "1a", 0, 0, 0], ["Na", "1f", 0, 0.5, 0.5], ["Ac", "1e", 0.5, 0.5, 0], ["Pa", "1g", 0.5, 0, 0.5], ["Se", "2m", 0.2547, 0, 0.7322], ["Se", "2n", 0.2628, 0.5, 0.2693]]}}, "values": {"formation_energy_eV_per_atom": -1.712, "energy_above_hull_meV_per_atom": 55, "cohesive_energy_eV_per_atom": 4.68, "band_gap_eV": 0.0, "states_at_fermi_level_per_eV_per_atom": 0.28, "unenhanced_sommerfeld_coefficient_mJ_per_K2_per_mol_of_atoms": 0.66, "density_g_per_cm3": 6.08, "volume_Å3_per_atom": 28.0, "magnetic_order": "antiferromagnetic", "kind_of_order_is_decided_in_this_method": false, "net_moment_μB_per_formula_unit": 0.0, "formation_energy_with_spin_orbit_eV_per_atom": -1.704, "band_gap_with_spin_orbit_eV": 0.0, "states_at_fermi_level_with_spin_orbit_per_eV_per_atom": 0.42, "dimensions_of_bonding": 3, "is_polar": false, "nearest_neighbours_Å": {"Pa–Se": 2.95, "Na–Se": 2.99, "Ac–Se": 3.08}, "neighbours": {"Na1": "6 Se (4 at 3.10 and 2 at 3.14 Å) [NaSe₆ octahedron]", "Na2": "6 Se (4 at 2.99 and 2 at 3.00 Å) [NaSe₆ octahedron]", "Ac": "6 Se (4 at 3.08 and 2 at 3.09 Å) [AcSe₆ octahedron, angles 86 to 94°]", "Pa": "6 Se (2 at 2.95 and 4 at 2.96 Å) [PaSe₆ octahedron]", "Se1": "1 Pa at 2.95 Å, 3 Na (2 at 2.99 and 1 at 3.14 Å) and 2 Ac at 3.08 Å", "Se2": "2 Pa at 2.96 Å, 3 Na (1 at 3.00 and 2 at 3.10 Å) and 1 Ac at 3.09 Å"}, "lowest_mixture_of_other_formulas": [{"formula": "Na2PaSe3", "space_group": "C2/m", "share_of_atoms": 0.562, "formation_energy_eV_per_atom": -1.581, "structure_is_from": "OQMD"}, {"formula": "NaAc5Se8", "space_group": "I-4", "share_of_atoms": 0.219, "formation_energy_eV_per_atom": -2.303, "structure_is_from": "Alexandria"}, {"formula": "NaAcSe2", "space_group": "R-3m", "share_of_atoms": 0.188, "formation_energy_eV_per_atom": -2.0, "structure_is_by_analogy": true}, {"formula": "Pa", "share_of_atoms": 0.031}], "energy_above_that_mixture_meV_per_atom": 55}, "notes_on_the_results": {"notes": ["The states at the Fermi level are averaged over about 0.1 eV. Its bands overlap so little that this average may be what gives it most of them, so they and the Sommerfeld coefficient are only rough.", "Through its 6 Se, Na1 shares edges with 6 Na, 4 Ac and 2 Pa, and corners with 6 Pa. Through its 6 Se, Na2 shares edges with 6 Na, 2 Ac and 4 Pa, and corners with 6 Ac. Through its 6 Se, Ac shares edges with 6 Na, 2 Ac and 4 Pa, and corners with 6 Na. Through its 6 Se, Pa shares edges with 6 Na, 4 Ac and 2 Pa, and corners with 6 Na.", "The magnetic order is undecided, since the lowest states are too close to rank with confidence.", "It has no gap, as the valence and conduction bands overlap, by at least 0.20 eV. r²SCAN puts the filled 5f levels of protactinium too high and the empty ones too low, which can close a gap.", "With spin–orbit coupling it has no gap, as the valence and conduction bands overlap by at least 0.15 eV. Without it there is none, as they overlap by at least 0.20 eV. The two overlaps come from different k-points, so a change in them needn't all be the coupling's."]}, "run_times": {"relaxation_and_ground_state": ["The learned potential PET-MAD, first guess at the structure, which DFT may not use (8 atoms): 10 s on 4 vCPUs (AMD EPYC).", "r²SCAN+rVV10 single point (8 atoms, 48 k-points, spin-polarised): 2.1 min on 4 vCPUs (Intel Xeon).", "r²SCAN+rVV10 single point, 17 runs: from 10 s (8 atoms, 224 k-points, light settings) to 2.5 min (16 atoms, 210 k-points, spin-polarised) on 16 vCPUs, summing to 18 min.", "r²SCAN+rVV10 relaxation (8 atoms, 168 k-points, spin-polarised, 6 steps): 3.4 min on 16 vCPUs (Intel Xeon).", "r²SCAN+rVV10 single point with band energies, 2 runs (16 atoms, 210 k-points, spin-polarised): 2.3 min (bands at 32 k-points) and 3.5 min (bands at 176 k-points) on 16 vCPUs (Intel Xeon).", "r²SCAN+rVV10 single point with density of states (16 atoms, 40 k-points, 320-point k-mesh for the density of states, spin-polarised): 1.7 min on 16 vCPUs (Intel Xeon).", "r²SCAN+rVV10+SOC single point with density of states (16 atoms, 40 k-points, 320-point k-mesh for the density of states): 17 min on 16 vCPUs (Intel Xeon).", "r²SCAN+rVV10+SOC single point with band energies (16 atoms, 40 k-points, bands at 14 k-points): 6.8 min on 16 vCPUs (Intel Xeon).", "Together these used 14 vCPU-hours."]}}